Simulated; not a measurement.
{"formula": "Sr2CdWO6", "space_group": "I4/m", "property": "Bader charges", "method": {"name": "r²SCAN, with Bader's analysis of the density", "program": "our DFT code", "known_error": "In our tests on over 100 crystals, our DFT code's and VASP's mean charges of an element differed by 0.01 e in the median, and by about 0.3 e at most, in perchlorates, where our DFT code's match a calculation with all the electrons."}, "notes": ["A Bader charge is not an oxidation state: in a salt it's usually smaller, and in an alloy it also counts how the atoms share the space.", "Our own script averages the atoms' charges, and gives any maximum of the density on a bond between two like atoms of a non-metal or metalloid to those atoms.", "The values leave out spin–orbit coupling.", "The remaining notes are on the crystal's structure and ground state.", "A real form can lie above another if it is made at high pressure or temperature. DFT can also misrank two forms, as r²SCAN puts rutile above anatase, and hcp Co above bcc.", "In a wide-gap oxide of Ti, V, Nb, Ta, Mo or W, the gap in r²SCAN is typically 0 to 15% below the measured edge of absorption, by our tests."], "caution": "The crystal's structure or ground state is in some doubt; see the notes after the results.", "structure": {"cell": {"a": 5.724, "c": 8.325}, "sites": [["Sr", "4d", 0, 0.5, 0.25], ["Cd", "2a", 0, 0, 0], ["W", "2b", 0, 0, 0.5], ["O", "4e", 0, 0, 0.2691], ["O", "8h", 0.2082, 0.3356, 0]], "relaxed_in": "r²SCAN", "starting_structure": "a calculated one from the Materials Project"}, "values": {"mean_charges_e": {"Sr": 1.65, "Cd": 1.34, "W": 3.13, "O": -1.3}, "mean_basin_volumes_Å3": {"Sr": 16.7, "Cd": 13.3, "W": 8.4, "O": 13.5}}, "ground_state": {"method": "r²SCAN", "program": "our DFT code", "energy_above_hull_meV_per_atom": 17, "magnetic_order": "none"}, "notes_on_the_results": {"notes": ["The remaining notes are on the crystal's structure and ground state.", "The crystal lies 17 meV per atom above another structure of this formula, one from the Materials Project in space group P2_1/c."]}, "run_times": {"this_property": ["Our DFT code, r²SCAN single point with Bader charges (10 atoms, 300 k-points): 16 s on 4 vCPUs (AMD EPYC)."]}}